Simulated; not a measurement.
{"title": "Ligand's removal by adsorbed hydrogen, on bare Ir(111): first MeOH dissociates at a bond to H; and in this step the two parts join again and leave", "sort": "ligand's removal by adsorbed hydrogen", "process": "Steps of this sort occur in the reducing step of a metal's deposition. These molecules and this surface are one of many combinations that were calculated for comparison, and need not be a working process.", "equation": "OMe* + H* → MeOH", "notation": "A star marks what is bound to the surface.", "surface": "bare Ir(111), carrying the product of MeOH → OMe* + H*", "molecules": ["MeOH, methanol"], "series": [{"series": "on several surfaces: first MeOH dissociates at a bond to H; and in this step the two parts join again and leave", "what_changes": "the surface", "here": "bare Ir(111)"}, {"series": "on bare Ir(111): first HL dissociates at a bond to H; and in this step the two parts join again and leave", "what_changes": "the ligand L", "here": "OMe"}], "method": {"slab": "The slab was cut from the bulk crystal, with 4 atomic layers. The lowest 2 are held at the bulk's places. The cell has r²SCAN+rVV10's own lattice constants. For this record DFT relaxed all but the 32 held atoms of the slab's 70 (Ir₆₄CH₄O), in a periodic cell of 10.84 by 10.84 Å at 120° (1.02 nm²) that is 22.5 Å high.", "dft": "Plane-wave PAW DFT in our DFT code, with a cutoff of 570 eV (around which the plane waves fade out), a 3×3 mesh of k-points shifted from Γ by 0.5 and 0.5 of a step, Gaussian smearing of 0.2 eV and a dipole correction. Each gas is one molecule in a box, at the same cutoff. Structures were converged on r²SCAN+rVV10's own forces, to 0.03 eV/Å unless a doubt says otherwise, by our optimiser, in which a learned potential only chooses the next point. Each energy is then a single point with a search for lower electronic states, magnetic ones included. The values in rev-vdW-DF2 and RPBE are such single points on r²SCAN+rVV10's structures, and not those methods' own minima or saddles. RPBE has no dispersion term, so can put a state that dispersion binds, as it does a large adsorbed molecule, far too high.", "search": "Paths were searched with the potential PET-MAD (PET-MAD-S 1.6, learned from r²SCAN without spin), with D3(BJ) added. From 1 choice of reacting atoms it relaxed 197 poses with the bonds half made, tried to climb from 9 of them to saddles, and drove the bonds from 20 other starts, and found 28 paths, repeats included. A second learned potential made 129 further searches for saddles. 3 of the lowest paths were then tried in DFT. The record gives one that runs downhill from the gas if there is one, and otherwise the lowest, preferring those without side reactions. Each saddle has a negative curvature in DFT, and was followed down on both sides. A lower path, or another reaction altogether, may exist.", "zero_point_terms": "They are harmonic, from the vibrations of 10 atoms at and around the reacting bonds, with all the others held. Each is for r²SCAN+rVV10's own states, and needn't suit a method whose value is between others.", "warnings": "The optimiser's points go through the program's interface for dynamics, which can warn of a trajectory's energy whenever the search jumps to an unrelated structure. A real change of electronic state at a given structure shows against its single point, and is then listed as a doubt."}, "known_errors": ["Too few measurements were found to check this sort of step. Against the barrier to H₂'s desorption from Cu(111), derived from experiments, r²SCAN+rVV10 was 0.10 eV too high (11% of its size). On the same structures the error was 0.01 eV (1%) in rev-vdW-DF2, 0.01 eV (1%) in RPBE.", "In 97 random steps of this kind, searched with one potential, a second search with twice the tries found a path more than 0.1 eV lower, or one with no barrier, in 16, where barriers averaged 0.9 eV. Three slower ones hadn't ended, and neither search can find a mechanism that wasn't among its routes.", "On our structures, mostly of non-metals, VASP's single points repeated 133 of r²SCAN+rVV10's barriers to 0.008 eV on average (1% of their mean size), and 159 reaction energies to 0.012 eV (1%). A finer k-mesh moved such values by under 0.01 eV on average (under 1%), and by 0.17 eV at most.", "Energies are electronic ones, extrapolated to no smearing, with no zero-point, thermal or entropy terms and no spin–orbit coupling. They hold for this slab and coverage, and the slab's size wasn't varied for this case."], "reacting_bonds": {"site_and_mechanism": "from neighbouring sites", "bonds_to_form": ["H70–O66"], "bonds_free_to_break_or_stay": ["H70–Ir53", "H70–Ir56", "H70–Ir57", "O66–Ir52"]}, "outcome": "One saddle was found on the path. The path's largest rise is from the path's end to the products apart.", "values": [{"quantity": "barrier", "definition": "The energy of the saddle less that of the path's start.", "eV": {"r²SCAN+rVV10": 0.5, "rev-vdW-DF2": 0.43, "RPBE": 0.43}, "agreement": "The slab's 2 methods with dispersion span 0.07 eV, or 14% of r²SCAN+rVV10's value.", "zero_point_term_to_add_eV": {"r²SCAN+rVV10": -0.05}}, {"quantity": "reverse barrier", "definition": "The energy of the saddle less that of the path's end.", "eV": {"r²SCAN+rVV10": 0.8, "rev-vdW-DF2": 0.73, "RPBE": 0.84}, "agreement": "The slab's 2 methods with dispersion span 0.07 eV, or 9% of r²SCAN+rVV10's value.", "zero_point_term_to_add_eV": {"r²SCAN+rVV10": -0.21}}, {"quantity": "largest rise", "definition": "Each method's own largest rise from one state to a later one, between the reactants and the products, among the states that it calculated. In r²SCAN+rVV10 it's from the path's end to the products apart.", "eV": {"r²SCAN+rVV10": 0.84, "rev-vdW-DF2": 0.65, "RPBE": 0.43}, "agreement": "The slab's 2 methods with dispersion span 0.19 eV, or 23% of r²SCAN+rVV10's value.", "zero_point_term_to_add_eV": {"r²SCAN+rVV10": -0.06}}, {"quantity": "reaction energy", "definition": "The energy of the products apart less that of the surface before the step. It's negative where the step releases energy. The surface after was relaxed from this path's end, and may not be in its lowest form.", "eV": {"r²SCAN+rVV10": 0.5, "rev-vdW-DF2": 0.3, "RPBE": -0.49}, "agreement": "The slab's 2 methods with dispersion agree on the sign, and span 0.20 eV, or 40% of r²SCAN+rVV10's value. RPBE, without dispersion, has the opposite sign to r²SCAN+rVV10.", "zero_point_term_to_add_eV": {"r²SCAN+rVV10": 0.14}}, {"quantity": "reaction energy before anything leaves", "definition": "The energy of the path's end less that of the surface before the step.", "eV": {"rev-vdW-DF2": -0.35, "RPBE": -0.47}, "zero_point_term_to_add_eV": {"r²SCAN+rVV10": 0.2}}, {"quantity": "desorption energy of what leaves", "definition": "The energy of the products apart less that of the path's end. It includes the surface's relaxation afterwards, and no barrier to it was searched for.", "eV": {"r²SCAN+rVV10": 0.84, "rev-vdW-DF2": 0.65, "RPBE": -0.02}, "agreement": "The slab's 2 methods with dispersion agree on the sign, and span 0.19 eV, or 23% of r²SCAN+rVV10's value.", "zero_point_term_to_add_eV": {"r²SCAN+rVV10": -0.06}}], "rate_constants": {"about": "log₁₀ of rates in s⁻¹ over one saddle at one site, by harmonic transition-state theory. Each takes its method's energies, and r²SCAN+rVV10's quantum vibrations of the atoms that the zero-point terms cover, with those under 50 cm⁻¹ raised to that. The spread is that of the methods with dispersion. It isn't the whole error, since tunnelling, other paths, anharmonic motion and the other atoms' entropy are left out. None is given where a barrier is too low for the theory, or from a molecule that the method binds by under 3kT. They haven't been checked against measurements, and aren't rates of growth or etching.", "tables": [{"of": "From the path's start over the saddle. Another stretch of the step rises by more than this barrier, so the whole step can be slower.", "rates": [{"celsius": 100, "log10_per_second": {"r²SCAN+rVV10": 6.6, "rev-vdW-DF2": 7.5, "RPBE": 7.5}, "spread_in_decades": 0.9}, {"celsius": 200, "log10_per_second": {"r²SCAN+rVV10": 8.0, "rev-vdW-DF2": 8.6, "RPBE": 8.7}, "spread_in_decades": 0.6}, {"celsius": 300, "log10_per_second": {"r²SCAN+rVV10": 8.8, "rev-vdW-DF2": 9.4, "RPBE": 9.4}, "spread_in_decades": 0.6}, {"celsius": 400, "log10_per_second": {"r²SCAN+rVV10": 9.4, "rev-vdW-DF2": 9.9, "RPBE": 9.9}, "spread_in_decades": 0.5}]}, {"of": "Backwards from the path's end over the saddle. The molecule can desorb instead, so this doesn't rank gases by how readily they react.", "rates": [{"celsius": 100, "log10_per_second": {"r²SCAN+rVV10": 4.3, "rev-vdW-DF2": 5.2, "RPBE": null}, "spread_in_decades": 0.9}, {"celsius": 200, "log10_per_second": {"r²SCAN+rVV10": 6.0, "rev-vdW-DF2": 6.7, "RPBE": null}, "spread_in_decades": 0.7}, {"celsius": 300, "log10_per_second": {"r²SCAN+rVV10": 7.1, "rev-vdW-DF2": 7.7, "RPBE": null}, "spread_in_decades": 0.6}, {"celsius": 400, "log10_per_second": {"r²SCAN+rVV10": 7.9, "rev-vdW-DF2": 8.4, "RPBE": null}, "spread_in_decades": 0.5}]}]}, "notes": ["A separate search over sites and conformers found no product of this equation alone that lies more than 0.05 eV below this path's."], "states": {"about": "All of these are r²SCAN+rVV10's, unless a key names another method. An atom's number is its place in the cell, and a bonded neighbour is any atom within about 1.3 times the sum of the covalent radii, which at a saddle can be a mere contact. Energies count from the surface before the step, with any arriving gas far away. An imaginary wavenumber is from DFT's curvature along a direction that the optimiser's model gave, so its size is a lower limit. Stiff vibrations are the harmonic ones above 1300 cm⁻¹, of the atoms around the reacting bonds alone. Where a molecule has no bound empty level, its LUMO is a state of its box. A d band's centre is taken from 10 eV below the Fermi level to 5 eV above. The dipole is the whole cell's, and is positive where its positive end is on top.", "in_order": [{"state": "the surface before the step", "is": "a minimum", "energy_eV": 0.0, "lengths_Å": {"H70–O66": 3.3, "H70–Ir53": 1.89, "H70–Ir56": 1.89, "H70–Ir57": 1.89, "O66–Ir52": 1.96}, "stiff_vibrations_per_cm": [1416, 1427, 1437, 2808, 2863, 3037], "bonded_neighbours_Å": {"Ir52": "O66 1.96, 9 Ir at 2.72 to 2.75", "Ir53": "H70 1.89, 9 Ir at 2.67 to 2.80", "Ir56": "H70 1.89, 9 Ir at 2.67 to 2.80", "Ir57": "H70 1.89, 9 Ir at 2.68 to 2.77", "O66": "C65 1.39, Ir52 1.96", "H70": "Ir57 1.89, Ir56 1.89, Ir53 1.89"}, "bader_charges_e": {"Ir52": 0.31, "Ir53": -0.01, "Ir56": -0.01, "Ir57": -0.03, "O66": -0.98, "H70": -0.16}, "work_function_eV": 5.33, "d_band_centres_from_the_fermi_level_eV": {"Ir52": -2.59, "Ir53": -2.48, "Ir56": -2.49, "Ir57": -2.49}, "dipole_e_Å": 0.18}, {"state": "the path's start", "is": "a minimum", "energy_eV": -0.04, "lengths_Å": {"H70–O66": 2.87, "H70–Ir53": 1.59, "H70–Ir56": 3.16, "H70–Ir57": 3.15, "O66–Ir52": 1.95}, "stiff_vibrations_per_cm": [1415, 1426, 1437, 2203, 2804, 2868, 3036], "bonded_neighbours_Å": {"Ir52": "O66 1.95, 9 Ir at 2.72 to 2.75", "Ir53": "H70 1.59, 9 Ir at 2.70 to 2.75", "Ir56": "9 Ir at 2.66 to 2.75", "Ir57": "9 Ir at 2.67 to 2.72", "O66": "C65 1.39, Ir52 1.95", "H70": "Ir53 1.59"}, "bader_charges_e": {"Ir52": 0.32, "Ir53": -0.01, "Ir56": -0.04, "Ir57": -0.06, "O66": -0.97, "H70": -0.06}, "work_function_eV": 5.34, "dipole_e_Å": 0.18}, {"state": "the saddle", "is": "a saddle", "energy_eV": 0.46, "lengths_Å": {"H70–O66": 1.46, "H70–Ir53": 1.73, "H70–Ir56": 2.77, "H70–Ir57": 3.54, "O66–Ir52": 2.06}, "angles_deg": {"Ir53–H70–O66": 146, "Ir56–H70–O66": 94, "Ir57–H70–O66": 139, "Ir52–O66–H70": 80}, "imaginary_wavenumber_per_cm": 951, "stiff_vibrations_per_cm": [1437, 1445, 1458, 2873, 3009, 3067], "bonded_neighbours_Å": {"Ir52": "O66 2.06, 9 Ir at 2.70 to 2.75", "Ir53": "H70 1.73, 9 Ir at 2.69 to 2.76", "Ir56": "9 Ir at 2.66 to 2.75", "Ir57": "9 Ir at 2.68 to 2.71", "O66": "C65 1.41, Ir52 2.06", "H70": "Ir53 1.73"}, "bader_charges_e": {"Ir52": 0.24, "Ir53": -0.14, "Ir56": -0.04, "Ir57": -0.08, "O66": -0.98, "H70": 0.21}, "work_function_eV": 5.27, "dipole_e_Å": 0.21}, {"state": "the path's end", "is": "a minimum", "lengths_Å": {"H70–O66": 0.97, "H70–Ir53": 2.99, "H70–Ir56": 3.15, "H70–Ir57": 4.37, "O66–Ir52": 2.23}, "stiff_vibrations_per_cm": [1339, 1451, 1472, 1483, 3009, 3096, 3135, 3667], "bonded_neighbours_Å": {"Ir52": "O66 2.23, 9 Ir at 2.70 to 2.74", "Ir53": "9 Ir at 2.68 to 2.74", "Ir56": "9 Ir at 2.67 to 2.73", "Ir57": "9 Ir at 2.68 to 2.71", "O66": "H70 0.97, C65 1.44, Ir52 2.23", "H70": "O66 0.97"}, "bader_charges_e": {"Ir52": 0.12, "Ir53": -0.13, "Ir56": -0.11, "Ir57": -0.09, "O66": -1.1, "H70": 0.6}, "work_function_eV": 4.72, "dipole_e_Å": 0.52}, {"state": "the surface after the step", "is": "a minimum", "bonded_neighbours_Å": {"Ir52": "9 Ir at 2.68 to 2.71", "Ir53": "9 Ir at 2.68 to 2.71", "Ir56": "9 Ir at 2.68 to 2.71", "Ir57": "9 Ir at 2.68 to 2.71"}, "bader_charges_e": {"Ir52": -0.07, "Ir53": -0.07, "Ir56": -0.07, "Ir57": -0.07}, "work_function_eV": 5.63, "dipole_e_Å": 0.01}, {"state": "the leaving gas", "is": "a molecule of CH₄O", "lengths_Å": {"H70–O66": 0.96}, "stiff_vibrations_per_cm": [1376, 1476, 1495, 1508, 2987, 3036, 3113, 3831], "bonded_neighbours_Å": {"O66": "H70 0.96, C65 1.42", "H70": "O66 0.96"}, "bader_charges_e": {"O66": -1.11, "H70": 0.56}, "homo_lumo_gap_eV": {"r²SCAN+rVV10": 6.43}}]}, "structures": {"about": "Positions in Å of the reacting groups and the atoms that hold them, with the vacuum along +z. The slab is periodic in its plane, so two bonded atoms may be printed a cell apart. The minima and saddles are r²SCAN+rVV10's.", "the path's start": "Ir52 1.35 3.90 12.67; Ir53 2.72 6.28 12.64; Ir56 4.09 3.90 12.57; Ir57 5.44 6.26 12.56; C65 0.34 4.43 15.34; O66 1.34 3.79 14.62; H67 -0.67 4.06 15.06; H68 0.51 4.24 16.41; H69 0.34 5.53 15.16; H70 2.76 6.24 14.22", "the saddle": "Ir52 1.34 3.90 12.64; Ir53 2.71 6.27 12.63; Ir56 4.10 3.90 12.56; Ir57 5.42 6.26 12.56; C65 0.58 4.63 15.46; O66 1.67 4.24 14.65; H67 -0.22 3.88 15.41; H68 0.94 4.73 16.48; H69 0.16 5.59 15.12; H70 2.34 5.40 14.08", "the path's end": "Ir52 1.35 3.91 12.62; Ir53 2.72 6.28 12.57; Ir56 4.08 3.91 12.57; Ir57 5.42 6.26 12.57; C65 0.35 4.24 15.67; O66 1.50 3.93 14.85; H67 -0.36 3.44 15.51; H68 0.67 4.27 16.71; H69 -0.09 5.20 15.36; H70 2.19 4.59 14.99"}, "run_times": ["search for the lowest product with the learned potential PET-MAD and D3(BJ), 2 runs (70 atoms): 106 to 193 s each on 16 vCPUs (AMD EPYC, Intel Xeon).", "first guesses at the step's saddles with the learned potential PET-MAD and D3(BJ), 2 runs (70 atoms): 194 to 288 s each on 16 vCPUs (AMD EPYC, Intel Xeon).", "relaxations with a learned potential, and not DFT, 2 runs (64 to 70 atoms): 3 to 34 s each on one shared H100.", "checks of the proposed structures with the learned potential PET-MAD and D3(BJ), 3 runs (70 atoms): 21 to 68 s each on 8 vCPUs (AMD EPYC).", "r²SCAN+rVV10 relaxation in our DFT code, with the learned potential PET-MAD choosing the steps, 9 runs (64 to 70 atoms): 104 to 680 s each on 16 vCPUs (AMD EPYC, Intel Xeon).", "r²SCAN+rVV10 single point in our DFT code, with a search for lower electronic states, 12 runs (64 to 70 atoms): 474 to 1,753 s each on 16 vCPUs (AMD EPYC, AMD EPYC 9755, Intel Xeon).", "r²SCAN+rVV10 relaxation of a molecule in our DFT code, with the learned potential PET-MAD choosing the steps, 2 runs (6 atoms): 15 to 32 s each on 8 vCPUs (AMD EPYC, Intel Xeon).", "r²SCAN+rVV10 single point of a molecule in our DFT code, with a search for lower electronic states, 2 runs (6 atoms): 19 to 53 s each on 8 vCPUs (AMD EPYC, Intel Xeon).", "search for the step's paths with the learned potential PET-MAD and D3(BJ) (70 atoms): 1,689 s on 16 vCPUs (Intel Xeon).", "searches for saddles and their ends with a learned potential, and not DFT, 3 runs (70 atoms): 3 to 125 s each on one shared H100.", "turning groups about their bonds, with no energies: 3 s on 4 vCPUs (AMD EPYC).", "r²SCAN+rVV10 search for saddles and their ends in our DFT code, with the learned potential PET-MAD choosing the steps (70 atoms): 2,268 s on 16 vCPUs (Intel Xeon).", "rev-vdW-DF2 single point of a molecule in our DFT code, with a search for lower electronic states (6 atoms): 48 s on 8 vCPUs (Intel Xeon).", "RPBE single point of a molecule in our DFT code, with a search for lower electronic states (6 atoms): 29 s on 8 vCPUs (Intel Xeon).", "rev-vdW-DF2 single point in our DFT code, with a search for lower electronic states (70 atoms): 454 s on 16 vCPUs (Intel Xeon).", "RPBE single point in our DFT code, with a search for lower electronic states (70 atoms): 615 s on 16 vCPUs (Intel Xeon).", "rev-vdW-DF2 single points on 4 structures in our DFT code, with a search for lower electronic states (70 atoms): 1,310 s on 16 vCPUs (AMD EPYC).", "RPBE single points on 4 structures in our DFT code, with a search for lower electronic states (70 atoms): 1,403 s on 16 vCPUs (AMD EPYC).", "r²SCAN+rVV10 force constants by finite differences in our DFT code, 5 runs (64 to 70 atoms): 2,162 to 4,012 s each on 16 vCPUs (AMD EPYC, Intel Xeon).", "r²SCAN+rVV10 force constants by finite differences in our DFT code (6 atoms): 293 s on 8 vCPUs (Intel Xeon)."]}